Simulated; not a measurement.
{"series": "GaN with 3n Mg on cation sites and n W on cation sites, in a cell of 48 formula units, stress-free", "what_changes": "the number n", "about": "These values are gathered from the members' own records, and the series may have further members that aren't given here. A pair of members is compared in the methods that have both. The methods disagree on it if two put it in opposite orders, each by more than any stated margin, and it's otherwise too close to tell if one is within that margin. Signs are counted likewise. A percentage is null where the mean size is within the margin. Agreement between methods doesn't show that they're right.", "quantities": [{"quantity": "the rock salt phase's energy over the wurtzite phase's, in meV per formula unit"}, {"quantity": "the wurtzite phase's gap, in eV", "methods_and_checks": ["DFT, from structures that the learned potential PET-MAD proposed. Each semilocal functional has its own relaxations, and any other method is a single point on those of r²SCAN+rVV10. The gap counts a defect's level. The nearest checks against measurements follow. The HSE06 gap, against AlScN, AlBN, AlYN and ZnMgO films: 12% off on 13 values (mark 10%); the changes are 39% off; 7 of 8 go the right way. This missed our marks."], "agreement": {"margin": 0.03, "all methods": {"on_each_pair's_order": {"agree": 10, "disagree": 0}}, "r²SCAN against r²SCAN+rVV10": {"on_each_pair's_order": {"agree": 10, "disagree": 0}, "mean_difference": 0.024, "mean_absolute_difference_as_percent_of_the_mean_size": 2.0}, "PBEsol against r²SCAN+rVV10": {"on_each_pair's_order": {"agree": 10, "disagree": 0}, "mean_difference": -0.276, "mean_absolute_difference_as_percent_of_the_mean_size": 20.0}, "LDA against r²SCAN+rVV10": {"on_each_pair's_order": {"agree": 10, "disagree": 0}, "mean_difference": -0.286, "mean_absolute_difference_as_percent_of_the_mean_size": 20.7}, "HSE06 against r²SCAN+rVV10": {"on_each_pair's_order": {"agree": 10, "disagree": 0}, "mean_difference": 0.776, "mean_absolute_difference_as_percent_of_the_mean_size": 56.2}}}, {"quantity": "the barrier to uniform reversal by the layered hexagonal structure, in meV per formula unit"}, {"quantity": "the barrier on the lowest free path found, in meV per formula unit"}, {"quantity": "the polarisation that reverses by the layered hexagonal structure, in μC/cm²", "methods_and_checks": ["DFT, from structures that the learned potential PET-MAD proposed. Each semilocal functional has its own relaxations, and any other method is a single point on those of r²SCAN+rVV10. The nearest checks against measurements follow, for r²SCAN+rVV10. The polarisation, against the remanent one of AlScN, AlBN, AlYN, AlGdN, GaScN and ZnMgO films: 7% off on 15 values (mark 10%); the changes are 37% off; 6 of 6 go the right way. This met our marks."], "agreement": {"margin": 0.3, "all methods": {"on_each_pair's_order": {"agree": 10, "disagree": 0}}, "r²SCAN against r²SCAN+rVV10": {"on_each_pair's_order": {"agree": 10, "disagree": 0}, "mean_difference": -0.44, "mean_absolute_difference_as_percent_of_the_mean_size": 0.3}, "PBEsol against r²SCAN+rVV10": {"on_each_pair's_order": {"agree": 6, "disagree": 0}, "mean_difference": -0.425, "mean_absolute_difference_as_percent_of_the_mean_size": 0.3}, "LDA against r²SCAN+rVV10": {"on_each_pair's_order": {"agree": 3, "disagree": 0}, "mean_difference": 2.33, "mean_absolute_difference_as_percent_of_the_mean_size": 1.8}}}]}